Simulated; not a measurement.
{"subject": "A step of wet etching: the Ge–Si bond of Ge(SiH₃)₂F–SiH₃, attacked in water by H₂O₂, as an oxidant, with 3 further water molecules", "context": "The cluster is a free molecule that stands for one site of SiGe, with no lattice to hold it. The etchant is met in peroxide baths. Clusters and etchants are crossed systematically, so this needn't be a workable etch, and one step's rate isn't a film's etch rate.", "cluster_smiles": "[F][Ge:1]([SiH3])([SiH3])[SiH3:2]", "etchant_smiles": "[OH:3][OH:4]", "numbered_atoms": "1 is the centre, 2 leaves it, and 3 or an atom like it attacks, and parts from 4. Protons on N, O, S and halogens are free to move, so the names are of the starting forms.", "total_charge": 0, "method": {"search": "A learned potential (OrbMol-v2), with a correction for the solvent that we fitted to DFT, searched at random for the complexes, intermediates and saddles, with protons passing directly or by way of the other molecules. It kept only paths on which the named etchant breaks the named bond, though a water may bind the centre too, and which leave the cluster's other bonds whole. So an attack by another of the molecules, on another bond or on a capping group may be faster. Most of that search ran on a quicker network that we taught to copy the potential, which then refined the lowest. All structures are closed shells, so no path by way of radicals, or of the solid's own electrons and holes, was searched.", "structures_and_vibrations": "B3LYP-D4 in PySCF, in a C-PCM continuum of water with SMD's radii (but at least 2 Å for metals), then converged the lowest candidates, followed each saddle downhill to both its ends by relaxations in short steps, and gave the vibrations, by differences of its forces. Its basis is def2-SVP on H to F, and def2-TZVP on heavier atoms without the main groups' f functions, with diffuse functions on N, chalcogens and halogens. Every structure, vibration and energy here is from DFT or beyond. ", "energies": "Final energies are single points by PySCF, in the def2-TZVPD basis with density fitting, in SMD's continuum of water at 25 °C, with SMD18's radii for Br and I and at least 2 Å for each metal. Elements past Kr have def2's scalar-relativistic core potentials, and there is no other relativity, no spin–orbit coupling and no counterpoise correction. The second continuum is C-PCM, with 1.2 times the van der Waals radii (1.32 Å for H, and at least 2.4 Å for metals) and no surface tensions. The values in a vacuum are on the same structures. There most ions with two or more negative charges don't bind their last electrons, which only the basis holds in. CCSD(T) is a composite estimate of its basis limit in a vacuum, with ωB97M-V's solvation energy added: Hartree–Fock in quadruple zeta, MP2's correlation extrapolated from triple and quadruple zeta (both by PySCF), and Psi4's DLPNO-CCSD(T) less its local MP2 in triple zeta, with its normal cut-offs, but for a tight one on pairs and looser ones on triples. The bases are jun-cc-pV(n+d)Z for H, B to F and Al to Cl, cc-pwCVnZ for the d block, and aug-cc-pwCVnZ less its highest diffuse shell for the heavier p block, with core potentials from Cu on. The d block's outer cores and the heavier p block's d shells are correlated, and other cores are frozen. On 14 small reactions of ours, the local approximation was 0.014 eV (0.6% of their mean size) from canonical CCSD(T) on average, and at most 0.04 eV (3%), and bound every complex a little too weakly.", "charges_and_bond_orders": "Charges, Wiberg's bond orders (both in intrinsic atomic orbitals) and frontier levels are ωB97M-V's in SMD. Atoms are numbered by their lines in that point's own structure, and angles are in degrees.", "free_energies": "A free energy adds to each method's energy the zero-point and thermal terms of a rigid rotor and harmonic oscillator, with Grimme's free-rotor entropy for soft modes, at 1 mol/L. Each state is the lowest arrangement that was found for it, with no symmetry number or entropy of conformers, so values are for one bond. Changes of conformer and of hydrogen bonds, the moves of protons away from an intermediate's centre or within the reactants' and products' complexes, and a metal's uptake of water are all taken to be fast.", "barriers_and_rates": "The barrier is the largest rise in free energy along the path, from the separate reactants, their complex, or any intermediate that is reached before that rise's top. B3LYP-D4, with estimated thermal terms, judges which minima off the path are so reached. But where such a minimum seemed deep enough to raise the barrier, and its way in lay within about 30 kJ/mol of that top, ωB97M-V at 25 °C settles it for all methods. Every method's barrier is along the path that is lowest by ωB97M-V, which needn't be its own lowest. Rates are Eyring's, with no tunnelling or recrossing. The continuum is that of pure water at 25 °C at every temperature, which is a rough stand-in for a hot or concentrated bath, and its own entropy is counted in the energy. Bringing molecules together costs a gas's entropy here, so a barrier from the separate reactants probably grows too fast with temperature, by roughly 15 kJ/mol in 100 K, and these rates give no reliable activation energy."}, "known_errors": "These calculations missed their check against measurements, in every method. On 31 measured rates of molecules in water, ωB97M-V's barriers are 13 kJ/mol (17%) off on average, which is over a hundredfold in rate. It orders 49 of 53 clearly different pairs of molecules' rates rightly, but its differences are about as far off as the measured ones are large. Against 19 etch rates of Si, Ge and their compounds, each taken as one site's barrier, it's 27 kJ/mol (30%) off, and orders only 16 of 21 clear pairs rightly, so it doesn't predict selectivities. Its 22 activation energies are 30 kJ/mol (51%) too low on average. No molecule tested an oxidation, fluoride's attack on Si, or any bond of Si or Ge but Si–O, and nothing tested HfO₂, ZrO₂, a low-k film or any III–V compound but AlN. For bonds of Ge, ωB97M-V rightly makes SiGe slower than Si in TMAH, but with a barrier 40 kJ/mol (46%) too high. That of Ge in H₂O₂ is 57 (83%) too high, which wrongly makes it slower than Si there, though it really etches far faster. In our oxidations by peroxides, ωB97M-V is on average 14 kJ/mol (about 12% of the barrier) above CCSD(T) at 100 highest saddles whose O–O is over 1.7 Å, by up to 49, but on average level with it at 292 shorter ones. So a barrier with a long O–O is probably too high, and its choice between two mechanisms with unlike O–O lengths is unreliable. The products' complex is the lowest oxidised form that was found, which may lie further steps beyond the last saddle. In our own tests, three new searches in place of the one, with an earlier and less thorough way of following them up, moved 102 barriers by 4 kJ/mol (6%) on average, 13 of them by over 10, and by at most 26. Converging and vibrating the structures again in a triple-zeta basis on every atom moved 21 smaller cases' barriers by 1.2 kJ/mol (1.4%) on average, and by at most 4. The forces leave out the grid's response. Adding it, on a finer grid, moved 34 structures' free energies by 0.3 kJ/mol on average (0.4% of a typical barrier), and by at most 3.", "separate_reactants": {"about": "The zero of every level is the cluster alone at 1 mol/L, and the etchant together with its waters at 1 mol/L, each in the continuum.", "cluster": {"centre": "Ge2", "centre's_charge": 0.37, "centre's_neighbours": [{"atoms": "Ge2–Si5", "group": "SiH₃, which leaves", "length_ang": 2.404, "bond_order": 0.96, "charge": 0.45}, {"atoms": "Ge2–F1", "group": "F", "length_ang": 1.836, "bond_order": 0.57, "charge": -0.61, "hydrogen_bonds_accepted": 0, "angle_from_the_leaving_atom": 103}, {"atoms": "Ge2–Si3", "group": "SiH₃", "length_ang": 2.404, "bond_order": 0.96, "charge": 0.44, "angle_from_the_leaving_atom": 115}, {"atoms": "Ge2–Si4", "group": "SiH₃", "length_ang": 2.403, "bond_order": 0.96, "charge": 0.45, "angle_from_the_leaving_atom": 116}], "highest_filled_eV": -9.621, "lowest_empty_eV": 0.574}, "etchant_with_its_waters": {"molecules": "H₂O₂ + 3 H₂O", "highest_filled_eV": -10.452}}, "mechanism": "oxidation in several steps", "lowest_path_found": [{"point": "the reactants' complex", "molecules": "GeSi₃H₉F + H₂O₂ + 3 H₂O", "free_energy_at_25_C_kJ_per_mol": {"ωB97M-V": 22.5, "PBE0-D3(BJ)": 27.2, "r²SCAN-D4": 24.0, "LC-ωPBE-D3(BJ)": 25.3, "ωB97M-V in C-PCM": 22.8}, "energy_without_thermal_terms_by_ωB97M-V_kJ_per_mol": -34.7, "centre": "Ge2", "centre's_charge": 0.36, "centre's_neighbours": [{"atoms": "Ge2–Si5", "group": "SiH₃, which leaves", "length_ang": 2.399, "bond_order": 0.96, "charge": 0.45}, {"atoms": "Ge2–F1", "group": "F", "length_ang": 1.863, "bond_order": 0.52, "charge": -0.64, "hydrogen_bonds_accepted": 0, "angle_from_the_leaving_atom": 102}, {"atoms": "Ge2–Si3", "group": "SiH₃", "length_ang": 2.401, "bond_order": 0.97, "charge": 0.44, "angle_from_the_leaving_atom": 117}, {"atoms": "Ge2–Si4", "group": "SiH₃", "length_ang": 2.403, "bond_order": 0.96, "charge": 0.45, "angle_from_the_leaving_atom": 116}]}, {"point": "saddle 1", "what": "Between the two ends of its descents, Si5–O6 forms, H22 moves from O6 to O8 and H26 moves from O8 to O10.", "unstable_mode_per_cm": "447i", "that_mode_mostly_changes": ["O8–H26", "O10–H26"], "free_energy_at_25_C_kJ_per_mol": {"ωB97M-V": 88.9, "PBE0-D3(BJ)": 80.8, "r²SCAN-D4": 67.8, "LC-ωPBE-D3(BJ)": 91.0, "ωB97M-V in C-PCM": 97.3}, "energy_without_thermal_terms_by_ωB97M-V_kJ_per_mol": 31.8, "centre": "Ge2", "centre's_charge": 0.3, "centre's_neighbours": [{"atoms": "Ge2–Si5", "group": "SiH₃(O), which leaves", "length_ang": 2.406, "bond_order": 0.91, "charge": 0.57}, {"atoms": "Ge2–F1", "group": "F", "length_ang": 1.871, "bond_order": 0.52, "charge": -0.6, "hydrogen_bonds_accepted": 1, "angle_from_the_leaving_atom": 109}, {"atoms": "Ge2–Si3", "group": "SiH₃", "length_ang": 2.406, "bond_order": 0.97, "charge": 0.43, "angle_from_the_leaving_atom": 116}, {"atoms": "Ge2–Si4", "group": "SiH₃", "length_ang": 2.406, "bond_order": 0.97, "charge": 0.43, "angle_from_the_leaving_atom": 116}], "other_changing_bonds": [{"atoms": "Si5–O6", "length_ang": 1.983, "bond_order": 0.31}, {"atoms": "O6–H22", "length_ang": 1.559, "bond_order": 0.17}, {"atoms": "O8–H22", "length_ang": 1.024, "bond_order": 0.67}, {"atoms": "O8–H26", "length_ang": 1.261, "bond_order": 0.37}, {"atoms": "O10–H26", "length_ang": 1.164, "bond_order": 0.46}]}, {"point": "intermediate 1", "what": "an intermediate with the bond whole", "molecules": "GeSi₃H₁₀O₂F⁻ + H₃O⁺ + 2 H₂O", "free_energy_at_25_C_kJ_per_mol": {"ωB97M-V": 84.3, "PBE0-D3(BJ)": 78.6, "r²SCAN-D4": 65.8, "LC-ωPBE-D3(BJ)": 91.3, "ωB97M-V in C-PCM": 90.7}, "energy_without_thermal_terms_by_ωB97M-V_kJ_per_mol": 24.8, "centre": "Ge2", "centre's_charge": 0.28, "centre's_neighbours": [{"atoms": "Ge2–Si5", "group": "SiH₃(O), which leaves", "length_ang": 2.418, "bond_order": 0.86, "charge": 0.6}, {"atoms": "Ge2–F1", "group": "F", "length_ang": 1.877, "bond_order": 0.51, "charge": -0.59, "hydrogen_bonds_accepted": 1, "angle_from_the_leaving_atom": 118}, {"atoms": "Ge2–Si3", "group": "SiH₃", "length_ang": 2.407, "bond_order": 0.97, "charge": 0.43, "angle_from_the_leaving_atom": 112}, {"atoms": "Ge2–Si4", "group": "SiH₃", "length_ang": 2.409, "bond_order": 0.97, "charge": 0.42, "angle_from_the_leaving_atom": 114}]}, {"point": "saddle 2", "what": "Between the two ends of its descents, Ge2–O7 forms, Ge2–Si5 breaks, O6–O7 breaks, H21 moves from O10 to O9 and H24 moves from O9 to O6.", "unstable_mode_per_cm": "126i", "that_mode_mostly_changes": ["Ge2–Si5"], "free_energy_at_25_C_kJ_per_mol": {"ωB97M-V": 102.9, "PBE0-D3(BJ)": 96.0, "r²SCAN-D4": 74.0, "LC-ωPBE-D3(BJ)": 122.5, "ωB97M-V in C-PCM": 108.9}, "energy_without_thermal_terms_by_ωB97M-V_kJ_per_mol": 40.2, "centre": "Ge2", "centre's_charge": 0.22, "centre's_neighbours": [{"atoms": "Ge2–Si5", "group": "SiH₃(O), which leaves", "length_ang": 2.567, "bond_order": 0.62, "charge": 0.74}, {"atoms": "Ge2–F1", "group": "F", "length_ang": 1.918, "bond_order": 0.48, "charge": -0.58, "hydrogen_bonds_accepted": 1, "angle_from_the_leaving_atom": 121}, {"atoms": "Ge2–Si3", "group": "SiH₃", "length_ang": 2.428, "bond_order": 0.97, "charge": 0.4, "angle_from_the_leaving_atom": 121}, {"atoms": "Ge2–Si4", "group": "SiH₃", "length_ang": 2.423, "bond_order": 0.97, "charge": 0.41, "angle_from_the_leaving_atom": 110}, {"atoms": "Ge2–O7", "group": "O(O)(Si)", "length_ang": 2.76, "bond_order": 0.1, "charge": -0.55, "hydrogen_bonds_accepted": 1, "angle_from_the_leaving_atom": 39}], "other_changing_bonds": [{"atoms": "Si5–O7", "length_ang": 1.782, "bond_order": 0.51}, {"atoms": "O6–O7", "length_ang": 1.509, "bond_order": 0.92}, {"atoms": "O9–H21", "length_ang": 1.509, "bond_order": 0.2}, {"atoms": "O10–H21", "length_ang": 1.038, "bond_order": 0.63}]}, {"point": "the products' complex", "molecules": "GeSi₃H₉OF + 4 H₂O", "free_energy_at_25_C_kJ_per_mol": {"ωB97M-V": -422.1, "PBE0-D3(BJ)": -396.9, "r²SCAN-D4": -411.3, "LC-ωPBE-D3(BJ)": -414.2, "ωB97M-V in C-PCM": -424.0}, "energy_without_thermal_terms_by_ωB97M-V_kJ_per_mol": -482.2, "centre": "Ge2", "centre's_charge": 0.88, "centre's_neighbours": [{"atoms": "Ge2–Si5", "group": "SiH₃(O), which leaves", "length_ang": 3.216, "bond_order": 0, "charge": 1.0}, {"atoms": "Ge2–F1", "group": "F", "length_ang": 1.839, "bond_order": 0.54, "charge": -0.63, "hydrogen_bonds_accepted": 0}, {"atoms": "Ge2–Si3", "group": "SiH₃", "length_ang": 2.4, "bond_order": 0.94, "charge": 0.45}, {"atoms": "Ge2–Si4", "group": "SiH₃", "length_ang": 2.397, "bond_order": 0.94, "charge": 0.45}, {"atoms": "Ge2–O7", "group": "O(Si)", "length_ang": 1.827, "bond_order": 0.7, "charge": -0.95, "hydrogen_bonds_accepted": 1}]}], "barrier": {"at_25_C_kJ_per_mol": {"ωB97M-V": 102.9, "PBE0-D3(BJ)": 96.0, "r²SCAN-D4": 74.0, "LC-ωPBE-D3(BJ)": 122.5, "ωB97M-V in C-PCM": 108.9}, "range_over_the_methods_kJ_per_mol": 48.5, "that_range_as_percent_of_ωB97M-V's_barrier": 47, "by_ωB97M-V_it_runs": "from the separate reactants to saddle 2", "its_parts_by_ωB97M-V_kJ_per_mol": {"energy_in_a_vacuum": 12.4, "the_continuum": 27.8, "zero_point_energy": 4.7, "thermal_enthalpy": -3.9, "minus_T_times_entropy": 61.9}, "the_same_rise_by_the_structures'_B3LYP-D4_kJ_per_mol": 101.6}, "rates": [{"celsius": 25, "barrier_by_ωB97M-V_kJ_per_mol": 102.9, "log10_of_the_rate_per_second_with_1_mol_per_L_of_etchant": {"ωB97M-V": -5.2, "PBE0-D3(BJ)": -4.0, "r²SCAN-D4": -0.2, "LC-ωPBE-D3(BJ)": -8.7, "ωB97M-V in C-PCM": -6.3}, "log10_of_the_dilute_rate_constant_from_the_separate_reactants_by_ωB97M-V_L_per_mol_s": -5.2}, {"celsius": 80, "barrier_by_ωB97M-V_kJ_per_mol": 114.6, "log10_of_the_rate_per_second_with_1_mol_per_L_of_etchant": {"ωB97M-V": -4.1, "PBE0-D3(BJ)": -3.1, "r²SCAN-D4": 0.2, "LC-ωPBE-D3(BJ)": -7.0, "ωB97M-V in C-PCM": -5.0}}], "another_path": {"mechanism": "oxidation in several steps", "points": ["the reactants' complex", "saddle 1", "intermediate 1", {"point": "saddle 3", "what": "Between the two ends of its descents, Ge2–Si5 breaks.", "unstable_mode_per_cm": "127i", "that_mode_mostly_changes": ["Ge2–Si5"], "free_energy_at_25_C_kJ_per_mol": {"ωB97M-V": 98.7, "PBE0-D3(BJ)": 91.1, "r²SCAN-D4": 70.6, "LC-ωPBE-D3(BJ)": 117.9, "ωB97M-V in C-PCM": 106.7}, "energy_without_thermal_terms_by_ωB97M-V_kJ_per_mol": 36.7, "centre": "Ge2", "centre's_charge": 0.22, "centre's_neighbours": [{"atoms": "Ge2–Si5", "group": "SiH₃(O), which leaves", "length_ang": 2.574, "bond_order": 0.62, "charge": 0.74}, {"atoms": "Ge2–F1", "group": "F", "length_ang": 1.917, "bond_order": 0.48, "charge": -0.58, "hydrogen_bonds_accepted": 1, "angle_from_the_leaving_atom": 121}, {"atoms": "Ge2–Si3", "group": "SiH₃", "length_ang": 2.422, "bond_order": 0.98, "charge": 0.4, "angle_from_the_leaving_atom": 122}, {"atoms": "Ge2–Si4", "group": "SiH₃", "length_ang": 2.427, "bond_order": 0.97, "charge": 0.4, "angle_from_the_leaving_atom": 110}]}, {"point": "intermediate 2", "what": "an intermediate with the bond broken and nothing in its place", "molecules": "GeSi₂H₆F⁻ + SiH₄O₂ + H₃O⁺ + 2 H₂O", "free_energy_at_25_C_kJ_per_mol": {"ωB97M-V": 61.1, "PBE0-D3(BJ)": 69.7, "r²SCAN-D4": 61.9, "LC-ωPBE-D3(BJ)": 90.4, "ωB97M-V in C-PCM": 71.2}, "energy_without_thermal_terms_by_ωB97M-V_kJ_per_mol": 1.7, "centre": "Ge2", "centre's_charge": -0.02, "centre's_neighbours": [{"atoms": "Ge2–Si5", "group": "SiH₃(O), which leaves", "length_ang": 4.409, "bond_order": 0, "charge": 1.01}, {"atoms": "Ge2–F1", "group": "F", "length_ang": 2.028, "bond_order": 0.41, "charge": -0.56, "hydrogen_bonds_accepted": 2, "angle_from_the_leaving_atom": 73}, {"atoms": "Ge2–Si3", "group": "SiH₃", "length_ang": 2.468, "bond_order": 1.0, "charge": 0.32, "angle_from_the_leaving_atom": 70}, {"atoms": "Ge2–Si4", "group": "SiH₃", "length_ang": 2.468, "bond_order": 1.0, "charge": 0.35, "angle_from_the_leaving_atom": 155}]}, {"point": "saddle 4", "what": "Between the two ends of its descents, Ge2–O6 forms, O6–O7 breaks, H22 moves from O8 to O9 and H25 moves from O9 to O7.", "unstable_mode_per_cm": "224i", "that_mode_mostly_changes": ["O6–O7", "Ge2–O6"], "free_energy_at_25_C_kJ_per_mol": {"ωB97M-V": 108.9, "PBE0-D3(BJ)": 102.2, "r²SCAN-D4": 75.9, "LC-ωPBE-D3(BJ)": 139.6, "ωB97M-V in C-PCM": 117.8}, "energy_without_thermal_terms_by_ωB97M-V_kJ_per_mol": 47.8, "centre": "Ge2", "centre's_charge": 0.12, "centre's_neighbours": [{"atoms": "Ge2–Si5", "group": "SiH₃(O), which leaves", "length_ang": 2.943, "bond_order": 0.27, "charge": 0.89}, {"atoms": "Ge2–F1", "group": "F", "length_ang": 1.948, "bond_order": 0.47, "charge": -0.58, "hydrogen_bonds_accepted": 1, "angle_from_the_leaving_atom": 131}, {"atoms": "Ge2–Si3", "group": "SiH₃", "length_ang": 2.443, "bond_order": 0.97, "charge": 0.36, "angle_from_the_leaving_atom": 125}, {"atoms": "Ge2–Si4", "group": "SiH₃", "length_ang": 2.438, "bond_order": 0.99, "charge": 0.35, "angle_from_the_leaving_atom": 104}, {"atoms": "Ge2–O6", "group": "O(O)(Si)", "length_ang": 2.747, "bond_order": 0.11, "charge": -0.54, "hydrogen_bonds_accepted": 1, "angle_from_the_leaving_atom": 35}], "other_changing_bonds": [{"atoms": "O6–O7", "length_ang": 1.56, "bond_order": 0.9}, {"atoms": "O7–H25", "length_ang": 1.801, "bond_order": 0.08}, {"atoms": "O8–H22", "length_ang": 1.038, "bond_order": 0.63}, {"atoms": "O9–H22", "length_ang": 1.513, "bond_order": 0.2}]}, "the products' complex"], "barrier_at_25_C_kJ_per_mol": {"ωB97M-V": 108.9, "PBE0-D3(BJ)": 102.2, "r²SCAN-D4": 75.9, "LC-ωPBE-D3(BJ)": 139.6, "ωB97M-V in C-PCM": 117.8}}, "net_reaction": {"about": "That bond's reaction with the neutral reagent, between separate molecules in the continuum with no explicit water, each at 1 mol/L but for water, which is pure. The path's own products may differ from these, as by taking up water. Against eight measured equilibria, ωB97M-V's net reactions are 28 kJ/mol (109%) too favourable for the four in which HF replaces a borate's OH, and 6 (47%) off on average for the rest.", "smiles": "OO + [F][Ge]([SiH3])([SiH3])[SiH3] >> O + [F][Ge]([SiH3])([SiH3])[O][SiH3]", "free_energy_at_25_C_kJ_per_mol": {"ωB97M-V": -439.1, "PBE0-D3(BJ)": -416.8, "r²SCAN-D4": -429.5, "LC-ωPBE-D3(BJ)": -431.5, "CCSD(T)": -445.9, "ωB97M-V in C-PCM": -438.6}, "energy_without_thermal_terms_by_ωB97M-V_kJ_per_mol": -454.3}, "other_saddles_or_held_points": {"about": "These are the structures' own B3LYP-D4 energies, with no thermal terms, above the reactants' complex. None is on the paths above.", "list": [{"between": ["the reactants' complex", "an adduct"], "is_a_saddle": true, "energy_kJ_per_mol": 43.7, "changing_bonds_ang": ["Ge–O 2.15", "O–H 1.54", "O–H 1.03", "O–H 1.27", "O–H 1.16"]}, {"between": ["the reactants' complex", "intermediate 2"], "is_a_saddle": true, "energy_kJ_per_mol": 71.7, "changing_bonds_ang": ["Ge–Si 2.59", "O–H 1.53", "O–H 1.03"]}, {"between": ["the products' complex", "an adduct"], "is_a_saddle": true, "energy_kJ_per_mol": 92.9, "changing_bonds_ang": ["Ge–Si 2.48", "Ge–O 2.06", "Si–O 2.37", "O–O 1.65"]}]}, "starts_in_the_search": 7874, "series": ["Ge–SiH₃, with F or SiH₃ on the centre, in which what changes is the number of SiH₃ groups on the centre", "MF with three M′H₃ groups, one of which leaves, in which what changes is the elements M and M′", "Ge(SiH₃)₂F–SiH₃ with each etchant"], "structures_ang": {"the separate cluster": ["F 1.434 1.376 1.037", "Ge 0.258 0.251 0.186", "Si -0.240 -1.398 1.863", "Si 1.549 -0.556 -1.673", "Si -1.567 1.710 -0.377", "H -0.883 -0.749 3.033", "H 1.014 -2.068 2.290", "H -1.166 -2.399 1.275", "H 2.745 -1.278 -1.171", "H 0.705 -1.481 -2.471", "H 1.975 0.588 -2.517", "H -1.080 2.810 -1.246", "H -2.149 2.275 0.866", "H -2.597 0.920 -1.098"], "the reactants' complex": ["F 2.651 0.190 2.906", "Ge 1.710 -0.111 1.327", "Si -0.530 0.353 2.056", "Si 2.740 1.525 -0.103", "Si 2.242 -2.406 0.876", "O 0.443 0.034 -2.156", "O 0.424 -0.758 -0.955", "O -2.012 -1.801 -1.045", "O -3.389 0.577 -0.667", "O -1.185 2.051 -1.511", "H -1.030 1.600 1.426", "H -1.436 -0.768 1.708", "H -0.525 0.530 3.532", "H 1.741 2.510 -0.586", "H 3.399 0.876 -1.263", "H 3.768 2.240 0.697", "H 1.000 -3.200 0.705", "H 3.066 -2.511 -0.354", "H 3.013 -2.967 2.018", "H -0.128 0.820 -1.914", "H -0.833 2.541 -0.752", "H -2.580 -1.002 -0.938", "H -2.230 -2.151 -1.923", "H -3.657 0.708 0.257", "H -4.195 0.726 -1.186", "H -1.992 1.600 -1.170", "H -0.475 -1.206 -0.988"], "saddle 1": ["F 0.240 1.398 -1.803", "Ge -1.361 1.118 -0.877", "Si -2.975 1.561 -2.606", "Si -1.265 2.903 0.734", "Si -1.357 -1.107 0.039", "O 0.591 -1.229 -0.315", "O 0.967 -1.234 -1.716", "O 2.007 -3.045 0.840", "O 2.186 0.511 0.992", "O 3.242 -1.484 2.217", "H -4.342 1.526 -2.024", "H -2.740 2.900 -3.205", "H -2.878 0.533 -3.675", "H -1.183 4.225 0.062", "H -2.485 2.865 1.583", "H -0.069 2.729 1.601", "H -2.844 -0.914 0.420", "H -1.562 -2.238 -0.908", "H -0.861 -1.347 1.429", "H 1.638 1.111 1.522", "H 0.904 -0.280 -1.942", "H 1.389 -2.394 0.348", "H 4.196 -1.534 2.033", "H 2.897 -0.606 1.813", "H 1.543 -0.049 0.473", "H 2.685 -2.294 1.593", "H 1.437 -3.625 1.370"], "intermediate 1": ["F -0.315 -0.352 1.914", "Ge -1.429 0.486 0.658", "Si -2.738 1.859 2.140", "Si -2.707 -1.397 -0.134", "Si -0.400 1.782 -1.105", "O 1.249 0.986 -0.511", "O 2.416 1.508 -1.224", "O 1.571 -1.452 -0.991", "O 0.970 -2.605 1.226", "O 4.032 -0.804 -1.534", "H -3.220 1.044 3.285", "H -3.912 2.417 1.420", "H -1.918 2.983 2.665", "H -1.793 -2.411 -0.719", "H -3.659 -0.944 -1.181", "H -3.475 -2.028 0.972", "H -0.173 1.251 -2.480", "H -1.875 2.219 -1.344", "H 0.142 3.142 -0.830", "H 1.360 -0.437 -0.773", "H 2.752 2.176 -0.600", "H 2.564 -1.438 -1.171", "H 1.379 -1.985 -0.138", "H 0.449 -1.854 1.593", "H 0.335 -3.330 1.115", "H 4.693 -0.929 -0.835", "H 3.702 0.115 -1.418"], "saddle 2": ["F -1.232 -1.403 -0.647", "Ge 0.353 -0.571 -1.335", "Si -0.711 1.130 -2.704", "Si 0.993 -2.349 -2.852", "Si 2.308 0.029 0.216", "O 1.169 0.525 2.696", "O 0.870 0.294 1.235", "O -1.180 2.073 0.785", "O -1.182 -0.764 3.334", "O -2.429 -0.117 1.213", "H -0.004 2.432 -2.569", "H -0.739 0.783 -4.152", "H -2.116 1.310 -2.251", "H 1.511 -3.532 -2.111", "H 2.060 -1.882 -3.778", "H -0.167 -2.792 -3.672", "H 2.816 -1.336 0.525", "H 3.141 1.002 1.007", "H 2.925 0.347 -1.146", "H 1.148 1.497 2.764", "H -1.977 -0.412 2.100", "H -1.222 2.706 1.518", "H -0.326 1.590 0.897", "H -0.332 -0.266 3.248", "H -1.597 -0.442 4.150", "H -2.022 -0.680 0.485", "H -2.057 0.828 1.043"], "the products' complex": ["F 1.901 -1.049 2.266", "Ge 1.450 -0.554 0.554", "Si 3.454 0.497 -0.246", "Si 0.352 -2.511 -0.292", "Si 0.103 2.331 1.007", "O -3.447 -0.520 -0.142", "O 0.194 0.682 1.033", "O 0.787 0.261 -1.850", "O -1.869 0.793 -1.955", "O -2.010 -0.522 2.190", "H 3.842 -0.136 -1.528", "H 4.539 0.328 0.752", "H 3.174 1.939 -0.445", "H -1.014 -2.150 -0.733", "H 0.291 -3.546 0.770", "H 1.147 -3.014 -1.438", "H 1.204 2.925 1.807", "H 0.185 2.857 -0.376", "H -1.203 2.700 1.602", "H -3.564 -1.434 -0.443", "H -1.183 -0.110 1.852", "H 1.006 -0.275 -2.626", "H -0.189 0.434 -1.907", "H -2.026 1.737 -1.800", "H -2.428 0.324 -1.284", "H -1.741 -1.393 2.519", "H -2.955 -0.594 0.714"], "saddle 3": ["F -1.312 -1.285 -0.573", "Ge 0.305 -0.557 -1.301", "Si -0.679 1.067 -2.805", "Si 0.867 -2.454 -2.706", "Si 2.303 0.038 0.208", "O 1.232 0.604 2.690", "O 0.890 0.363 1.244", "O -1.177 2.158 1.023", "O -1.072 -0.707 3.434", "O -2.412 -0.046 1.379", "H -1.263 2.215 -2.057", "H 0.367 1.606 -3.718", "H -1.761 0.472 -3.637", "H 1.191 -3.642 -1.869", "H 2.053 -2.153 -3.554", "H -0.259 -2.824 -3.607", "H 2.771 -1.334 0.544", "H 3.174 1.006 0.963", "H 2.909 0.299 -1.168", "H 1.209 1.576 2.753", "H -1.920 -0.354 2.241", "H -1.313 2.575 0.157", "H -0.330 1.657 0.950", "H -0.232 -0.200 3.312", "H -1.456 -0.388 4.267", "H -2.037 -0.593 0.622", "H -2.048 0.903 1.210"], "intermediate 2": ["F 0.102 -0.629 -1.637", "Ge -1.867 -0.219 -1.381", "Si -1.568 0.643 0.912", "Si -1.657 2.055 -2.315", "Si -0.885 -3.518 1.375", "O 0.462 -2.629 0.852", "O 0.710 -2.949 -0.542", "O 1.800 3.107 -0.466", "O 2.162 -0.609 1.591", "O 2.115 0.561 -0.664", "H -2.748 1.495 1.267", "H -1.530 -0.426 1.956", "H -0.360 1.485 1.162", "H -1.176 2.040 -3.731", "H -3.008 2.697 -2.352", "H -0.776 3.053 -1.624", "H -0.966 -3.156 2.805", "H -2.085 -3.108 0.617", "H -0.613 -4.960 1.184", "H 1.537 -1.356 1.434", "H 0.477 -2.091 -0.989", "H 1.784 3.387 0.464", "H 1.972 1.570 -0.568", "H 2.160 0.135 0.281", "H 1.743 -0.067 2.279", "H 1.301 0.158 -1.106", "H 0.915 3.330 -0.807"], "saddle 4": ["F -0.229 -2.085 -0.025", "Ge -1.203 -0.489 0.520", "Si -3.273 -1.667 1.066", "Si -0.162 -0.401 2.723", "Si -1.050 2.280 -0.463", "O 0.395 1.370 -0.719", "O 1.626 2.292 -0.978", "O 1.988 -1.656 -1.153", "O 3.165 0.236 0.084", "O 0.858 -0.233 -2.960", "H -3.096 -2.861 1.945", "H -3.973 -2.141 -0.163", "H -4.212 -0.740 1.764", "H -0.855 0.565 3.624", "H 1.255 0.063 2.617", "H -0.121 -1.710 3.439", "H -0.583 3.652 -0.808", "H -2.159 1.982 -1.398", "H -1.529 2.358 0.941", "H 0.113 -0.683 -3.388", "H 1.683 2.271 -1.951", "H 2.487 -0.924 -0.611", "H 1.152 -1.892 -0.633", "H 2.944 0.213 1.030", "H 2.705 1.037 -0.267", "H 1.616 -1.169 -1.976", "H 0.459 0.332 -2.261"]}, "run_times": ["search by a learned potential (OrbMol-v2) plus a model of solvation (27 atoms): 611 s on 32 vCPUs (AMD EPYC).", "convergence of saddles, with the descents to their ends, by B3LYP-D4 in C-PCM water, in PySCF, 7 runs (27 atoms): 537 to 3,229 s each on 8 vCPUs (AMD EPYC, Intel Xeon).", "relaxation of the lowest candidates by B3LYP-D4 in C-PCM water, in PySCF, 5 runs (15 to 27 atoms): 174 to 563 s each on 8 vCPUs (AMD EPYC, Intel Xeon).", "vibrations by B3LYP-D4 in C-PCM water, in PySCF, 8 runs (27 atoms): 453 to 720 s each on 32 vCPUs (AMD EPYC, Intel Xeon).", "def2-TZVPD single points in PySCF, in four functionals in SMD water, and in ωB97M-V also in C-PCM and a vacuum, 16 runs (3 to 27 atoms): 18 to 1,657 s each on 4 vCPUs (AMD EPYC, Intel Xeon).", "search by a learned potential (OrbMol-v2) plus a model of solvation, 3 runs (13 to 15 atoms): 89 to 205 s each on 16 vCPUs (AMD EPYC).", "relaxation of the lowest candidates by B3LYP-D4 in C-PCM water, in PySCF, 4 runs (3 to 14 atoms): 17 to 130 s each on 4 vCPUs (AMD EPYC).", "vibrations by B3LYP-D4 in C-PCM water, in PySCF, 2 runs (14 to 15 atoms): 138 to 183 s each on 16 vCPUs (AMD EPYC).", "vibrations by B3LYP-D4 in C-PCM water, in PySCF, 3 runs (3 to 13 atoms): 7 to 184 s each on 4 vCPUs (AMD EPYC, Intel Xeon).", "search by a learned potential (OrbMol-v2) plus a model of solvation, 2 runs (3 to 4 atoms): 10 to 60 s each on 4 vCPUs (AMD EPYC)."]}